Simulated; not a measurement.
{"formula": "SrCaNi2In4", "space_group": "Amm2", "property": "electric field gradients and quadrupole couplings", "method": {"name": "r²SCAN", "program": "our DFT code", "known_error": "In our tests on 74 crystals, 83 quadrupole couplings of various elements lay typically 10% from the measured ones, and within 25% four times in five, though small ones can be far off."}, "notes": ["The gradients are for atoms at rest. Vzz is the tensor's principal value of largest size. A coupling is the size of eQVzz/h, for the isotope's tabulated quadrupole moment Q (Stone, IAEA, INDC(NDS)-0833, 2021). A site's number counts its element's sites in the structure's order.", "Spin–orbit coupling is left out, which can move the gradients at and beside In. In our tests it moved some heavy elements' by next to nothing, and Bi's in Bi₂Se₃ by over half."], "caution": "Some of these results are doubtful; see the notes after them.", "structure": {"cell": {"a": 7.631, "b": 4.356, "c": 10.75}, "sites": [["Sr", "2a", 0, 0, 0], ["Ca", "2b", 0.5, 0, 0.1122], ["Ni", "2a", 0, 0, 0.277], ["Ni", "2b", 0.5, 0, 0.8368], ["In", "4c", 0.2002, 0, 0.7122], ["In", "4c", 0.3077, 0, 0.3989]], "relaxed_in": "r²SCAN", "starting_structure": "a calculated one from the Open Quantum Materials Database"}, "values": {"sites": {"Sr": {"Vzz_1e21_V_per_m2": 4.21, "asymmetry": 0.47, "isotope": "87Sr", "quadrupole_coupling_size_MHz": 31.0, "highest_NQR_line_MHz": 5.08}, "Ca": {"Vzz_1e21_V_per_m2": 2.35, "asymmetry": 0.9, "isotope": "43Ca", "quadrupole_coupling_size_MHz": 2.31, "highest_NQR_line_MHz": 0.453}, "Ni1": {"Vzz_1e21_V_per_m2": -2.17, "asymmetry": 0.81, "isotope": "61Ni", "quadrupole_coupling_size_MHz": 8.5, "highest_NQR_line_MHz": 4.69}, "Ni2": {"Vzz_1e21_V_per_m2": -2.13, "asymmetry": 0.18, "isotope": "61Ni", "quadrupole_coupling_size_MHz": 8.34, "highest_NQR_line_MHz": 4.19}, "In1": {"Vzz_1e21_V_per_m2": 9.17, "asymmetry": 0.4, "Vzz_axis": "at 66° to its shortest bond (to Ni)", "isotope": "115In", "quadrupole_coupling_size_MHz": 171, "highest_NQR_line_MHz": 28.1}, "In2": {"Vzz_1e21_V_per_m2": 10.7, "asymmetry": 0.17, "Vzz_axis": "along c", "isotope": "115In", "quadrupole_coupling_size_MHz": 199, "highest_NQR_line_MHz": 33.1}}}, "ground_state": {"method": "r²SCAN", "program": "our DFT code", "energy_above_hull_meV_per_atom": 35, "magnetic_order": "none"}, "notes_on_the_results": {"notes": ["By Löwdin's projections, In1's p orbital along the axis of Vzz holds 0.71 electrons, and the two across it 0.79 each on average; In2's p orbital along the axis of Vzz holds 0.72 electrons, and the two across it 0.80 each on average. These counts move charge from anions to cations, so they compare only between sites with like neighbours, and to about 0.03 electron. In our tests an imbalance of under 0.2 electron followed the gradient poorly.", "The gradient at Ni1 and Ni2 is less sure than the known error says. In our repeats of gradients over 0.3 × 10²¹ V/m² that passed our other checks, our DFT code's and VASP's sizes differed by over a quarter at 17 of 48 sites of Ni and 12 of 44 of Ir, against 4% of all others.", "At Sr, Ca, Ni1 and Ni2, a coarser mesh of k-points may change the gradient by up to a quarter, or by 0.04 × 10²¹ V/m² where it is small.", "Where the asymmetry is near 1, Vzz's sign and axis say little."]}, "run_times": {"this_property": ["Our DFT code, r²SCAN single point with electric field gradients, 2 runs (8 atoms): 32 s (1,080 k-points) and 41 s (2,240 k-points) on 16 vCPUs (AMD EPYC).", "Our DFT code, r²SCAN single point (8 atoms, 540 k-points): 62 s on 4 vCPUs (AMD EPYC).", "Together these used 24 vCPU-minutes."]}}